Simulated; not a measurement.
{"formula": "Y3GaS6", "space_group": "Cmc2_1", "property": "Seebeck coefficient against doping and temperature", "of": {"carriers": "electrons"}, "method": {"name": "Boltzmann equation at a constant relaxation time, on HSE06's bands with spin–orbit coupling, as our own script fitted them to its levels and r²SCAN's", "program": "The DFT code and BoltzTraP2 26.3.1", "known_error": "In our only tests with gaps over 1 eV in r²SCAN, on three oxides and TiCoSb, whose gaps reach 2.2 eV, it fell short of all 14 measured coefficients, typically by a third. Our checks add no k-points between the lines that a note describes, so a value can occasionally be off by several times what they show, above all where many bands cross near an edge, as in a supercell."}, "notes": ["Each mass is that of one parabolic band with as many electrons and the same conductivity or Seebeck coefficient.", "The values without an axis are for grains of all orientations side by side.", "While one sign of carrier conducts, the coefficient depends on how the relaxation time changes with energy, and not on its length. The second set of values has scattering in proportion to the density of states, which in doped crystals missed measurements by more, nearly always falling short, and sometimes had the wrong sign.", "The highest power factor is sought among the dopings of 10¹⁷ to 10²¹ per cm³ that give the coefficient the carriers' own sign, and leave the Fermi level within 0.5 eV of the gap.", "Doping only moves the Fermi level in the static crystal's bands, which is crude at 10²¹ per cm³. Phonon drag and polarons are left out, and whether the crystal can be so doped or so heated isn't calculated.", "The remaining notes are on the crystal's structure and ground state.", "The gap in r²SCAN is typically 20 to 30% too narrow, by our tests."], "values": {"net_doping_per_cm3": [1e+18, 1e+19, 1e+20, 1e+21], "seebeck_coefficient_microvolt_per_K": {"300 K": [-567, -372, -197, -62], "600 K": [-673, -475, -281, -106], "900 K": [-718, -520, -323, -133]}, "seebeck_coefficient_with_scattering_by_density_of_states_microvolt_per_K": {"300 K": [-460, -266, -108, -30], "600 K": [-588, -391, -205, -68], "900 K": [-655, -457, -264, -98]}, "seebeck_coefficient_by_axis_microvolt_per_K": {"a": {"300 K": [-542, -348, -180, -68], "600 K": [-666, -469, -277, -110], "900 K": [-717, -519, -323, -135]}, "b": {"300 K": [-582, -386, -203, -49], "600 K": [-666, -468, -272, -88], "900 K": [-705, -507, -309, -116]}, "c": {"300 K": [-620, -422, -225, -64], "600 K": [-693, -494, -297, -114], "900 K": [-732, -533, -335, -143]}}, "conductivity_over_relaxation_time_1e18_per_ohm_m_s": {"300 K": [0.036, 0.36, 3.4, 27], "600 K": [0.03, 0.3, 2.9, 24], "900 K": [0.025, 0.25, 2.5, 21]}, "conductivity_over_relaxation_time_by_axis_1e18_per_ohm_m_s": {"a": {"300 K": [0.061, 0.6, 5.1, 38], "600 K": [0.044, 0.44, 4.2, 35], "900 K": [0.037, 0.36, 3.6, 31]}, "b": {"300 K": [0.026, 0.26, 2.6, 19], "600 K": [0.022, 0.22, 2.1, 16], "900 K": [0.018, 0.18, 1.7, 14]}, "c": {"300 K": [0.022, 0.22, 2.5, 23], "600 K": [0.023, 0.23, 2.3, 21], "900 K": [0.021, 0.21, 2.1, 19]}}, "fermi_level_above_the_conduction_band_bottom_eV": {"300 K": [-0.09, -0.03, 0.04, 0.17], "600 K": [-0.27, -0.15, -0.02, 0.15], "900 K": [-0.46, -0.28, -0.1, 0.12]}, "conductivity_mass_in_electron_masses": {"300 K": [0.78, 0.78, 0.83, 1.1], "600 K": [0.94, 0.95, 0.97, 1.2], "900 K": [1.1, 1.1, 1.1, 1.3]}, "seebeck_mass_in_electron_masses": {"300 K": [1.8, 1.8, 2.0, 2.1], "600 K": [2.0, 2.0, 2.0, 1.9], "900 K": [1.9, 1.9, 1.9, 1.7]}, "highest_power_factor_over_relaxation_time_1e10_W_per_m_K2_s": {"300 K": 15, "600 K": 32, "900 K": 41}, "doping_at_that_power_factor_per_cm3": {"300 K": 3e+20, "600 K": 4e+20, "900 K": 6e+20}, "seebeck_coefficient_at_that_power_factor_microvolt_per_K": {"300 K": -134, "600 K": -164, "900 K": -180}, "gap_of_these_bands_eV": 3.09}, "structure": {"cell": {"a": 10.694, "b": 13.287, "c": 6.451}, "sites": [["Y", "4a", 0, 0.0984, 0], ["Y", "8b", 0.185, 0.4002, 0.0875], ["Ga", "4a", 0, 0.2996, 0.6251], ["S", "4a", 0, 0.2832, 0.2758], ["S", "4a", 0, 0.459, 0.7691], ["S", "8b", 0.1626, 0.03, 0.2928], ["S", "8b", 0.1647, 0.2331, 0.8025]], "relaxed_in": "r²SCAN", "starting_structure": "a calculated one from the Materials Project"}, "ground_state": {"method": "r²SCAN", "program": "dft", "energy_above_hull_meV_per_atom": 0, "magnetic_order": "none"}, "notes_on_the_results": {"notes": ["The bands are r²SCAN's, corrected by a fit to HSE06's own levels at 35 k-points. Near the edges the fit misses a point that is left out of it by about 3 meV, on average.", "The bands have a gap of 3.09 eV, against a gap of 2.50 eV in r²SCAN with spin–orbit coupling.", "Within 0.3 eV of their bottom, the conduction bands have minima at the zone-boundary point k = (0, 1, 0) (one valley), at a point near k = (0, 0, 0.4) (2 valleys, 0.04 eV higher) and at the zone-boundary point k = (0, 0, 0.5) (one valley, with one spin, 0.10 eV higher). Here k is in the reciprocal axes of the conventional cell. Valleys with a barrier of under 15 meV between them count as one. Where the coupling parts the spins, a valley that is named for a point may lie beside it. Where two bands cross, the interpolation can make the crossing look like a valley.", "The sums count the calculated bands' states within 1.2 eV of the band edges, with BoltzTraP2's limit on the Fermi function's argument (fd._FD_XMAX) set to 60. For the second set, our script finds the mean squared velocity at each energy in bins of 0.005 meV, on up to eight randomly shifted k-meshes.", "BoltzTraP2 interpolated the bands from 2,616 k-points that symmetry leaves distinct, and misses further points near the edges by about 3 meV. The crystal's lattice planes lie up to 8.3 Å apart, so each k-point near a band edge was put on a line of 16 across the zone, at right angles to those planes. As a check, the sums were repeated with lines of half as many, with other random shifts. That changes the given tables of Seebeck coefficients and conductivities by 2% or less, with a coefficient's size taken as at least 86 μV/K and at most 500."]}, "run_times": {"this_property": ["r²SCAN+SOC single point with band energies, 34 runs (20 atoms, 24 k-points): from 24 s (bands at 5 k-points) to 9.5 min (bands at 85 k-points) on 16 vCPUs, summing to 2.0 h.", "Gaussian-process model of a hybrid's correction to the bands, 3 runs: 2 to 3 s each on 4 vCPUs (Intel Xeon), summing to 7 s.", "HSE06+SOC single point with band energies, 2 runs (20 atoms, 8 k-points, light settings): 5.5 min (bands at 12 k-points) and 6.5 min (bands at 18 k-points) on 32 vCPUs (AMD EPYC).", "BoltzTraP2, band interpolation and Boltzmann transport, 2 runs (20 atoms, 36 bands): 47 s (1,240 irreducible k-points) and 75 s (2,616 irreducible k-points) on 4 vCPUs.", "BoltzTraP2, band interpolation and search for valleys (20 atoms, 36 bands, 239 irreducible k-points): 4 s on 4 vCPUs (AMD EPYC).", "Together these used 38 vCPU-hours."]}}